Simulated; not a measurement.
{"material": "amorphous Si₅₃Mg₃₉B₈ oxynitride with 15% N", "nominal_atomic_percent": {"B": 3.25, "Mg": 15.85, "N": 8.9, "O": 50.45, "Si": 21.54}, "how_its_cells_were_made": "The learned potential PET-MAD-S 1.6 cooled 6 melts of about 100 atoms (starting temperature 3800 to 4400 K) at 100 to 120 K/ps, with its pressure corrected to DFT's, to 45% of their starting temperature, and then to 300 K in a few ps. VASP, in r²SCAN+rVV10 without spin, then relaxed each glass's atoms and volume at 0 K. Springs kept the hot anions from pairing. So fast a quench leaves more disorder than a real glass has, and the composition may really crystallise or unmix.", "cell": "Number 1 of 6. One cell's values scatter about the glass's.", "atoms_in_the_cell": {"B": 3, "Mg": 16, "N": 9, "O": 51, "Si": 22}, "structure": {"method": "A learned potential's quench, last relaxed in r²SCAN+rVV10 by our DFT code.", "cubic_cell_side_angstrom": 10.714, "positions_angstrom": {"B": [[4.47, 4.05, 9.14], [6.07, 6.17, 6.32], [1.93, 0.18, 9.15]], "Mg": [[0.44, 5.68, 6.63], [4.47, 6.86, 8.2], [2.01, 9.8, 2.08], [1.53, 8.26, 7.87], [3.64, 0.45, 6.22], [5.76, 1.63, 3.47], [9.29, 5.74, 4.24], [0.64, 1.32, 0.79], [9.63, 10.18, 8.63], [3.53, 7.0, 2.48], [8.09, 8.87, 0.45], [3.4, 5.9, 5.0], [5.87, 9.04, 6.57], [5.76, 6.04, 0.15], [0.11, 2.47, 8.94], [10.02, 8.81, 2.64]], "N": [[8.83, 4.61, 1.3], [5.75, 4.54, 1.45], [1.01, 9.76, 9.18], [0.07, 4.33, 4.05], [10.01, 2.73, 0.1], [9.82, 8.1, 10.36], [7.11, 2.19, 0.63], [8.73, 8.84, 7.38], [3.91, 0.86, 4.05]], "O": [[2.12, 1.04, 1.97], [10.6, 5.45, 10.17], [5.77, 9.86, 3.05], [2.16, 2.18, 6.5], [9.3, 2.33, 2.64], [4.1, 6.96, 0.63], [2.85, 7.4, 9.03], [4.61, 2.14, 1.88], [9.32, 6.38, 6.05], [3.21, 0.02, 8.42], [3.53, 3.68, 8.18], [7.43, 9.26, 4.97], [7.44, 0.92, 3.86], [3.74, 9.44, 10.54], [10.61, 1.76, 4.92], [7.28, 1.79, 8.6], [0.25, 6.9, 8.15], [8.54, 3.52, 4.94], [6.41, 2.52, 6.26], [3.49, 8.9, 2.89], [8.25, 9.5, 2.35], [1.73, 8.15, 0.65], [1.61, 1.35, 9.73], [5.63, 0.29, 9.95], [7.35, 7.01, 0.84], [8.53, 6.39, 8.64], [1.04, 4.36, 1.51], [10.59, 1.08, 7.54], [6.75, 5.06, 5.97], [9.96, 9.68, 5.12], [2.6, 3.28, 3.32], [0.76, 3.91, 7.86], [5.57, 0.28, 7.09], [2.29, 4.94, 6.19], [1.36, 7.98, 5.96], [6.85, 7.21, 6.79], [4.83, 6.01, 3.62], [0.19, 10.08, 1.11], [9.48, 6.92, 2.6], [7.4, 5.72, 3.25], [5.15, 8.75, 8.43], [5.07, 5.27, 9.16], [2.2, 5.9, 3.39], [1.56, 10.59, 5.8], [4.78, 3.08, 10.08], [6.04, 3.6, 3.96], [4.75, 6.36, 6.36], [8.25, 10.59, 10.1], [4.35, 9.36, 5.38], [8.18, 0.54, 6.52], [0.98, 9.07, 3.53]], "Si": [[3.13, 7.93, 10.52], [1.46, 4.49, 3.11], [0.85, 9.23, 5.11], [4.33, 9.88, 3.85], [6.85, 1.24, 7.13], [6.99, 3.64, 5.31], [8.26, 6.13, 1.85], [3.21, 1.85, 2.83], [9.85, 2.94, 4.08], [0.47, 9.02, 10.62], [0.76, 1.29, 6.21], [2.23, 3.7, 7.22], [8.64, 2.88, 1.19], [7.31, 10.1, 3.5], [10.4, 4.37, 0.6], [8.62, 9.77, 6.01], [4.53, 10.04, 9.22], [9.97, 6.72, 9.39], [8.5, 7.19, 7.2], [5.91, 5.0, 3.03], [5.54, 3.04, 0.81], [7.1, 1.01, 10.03]]}}, "density": {"method": "The volume that VASP's r²SCAN+rVV10 gave after the learned potential's quench.", "known_error": "It was 4% from the measured density (root mean square) in 45 oxide glasses and dense films.", "g_per_cm3": 2.67}, "thermal_conductivity": {"method": "Calculated by the harmonic theory of Allen and Feldman, in r²SCAN+rVV10 without spin, by our plane-wave PAW DFT code. That relaxed the cell's atoms again at its volume, to 0.003 eV/Å, and found its force constants by perturbation theory, at 500 eV and Γ. They were interpolated to 4×4×4 wavevectors, with the long-ranged forces of the Born charges. A mode's diffusivity sums its couplings to the others by the heat flux, and we gave that sum's delta function a Gaussian's standard deviation of 1.5 meV, which is four spacings of the lower half of the modes. The modes have Bose–Einstein statistics, and the structure is frozen at every temperature. Anharmonicity, the long free paths of sound waves, any electrons' heat and a film's interfaces are left out.", "known_error": "It usually reads low, and it failed its check on films. For about 55 bulk oxide glasses at room temperature, it gave a median 0.8 of the measured value, and 0.65 to 1.1 for eight in ten. About a quarter of those were measured as diffusivities, which we multiplied by our own heat capacities. For 19 oxide and nitride films the median was 0.8 too, but that range was 0.5 to 1.6, and it predicted the changes between one laboratory's films no better than assuming none. In–Zn and In–Ga–Zn oxides read 0.45 to 0.75, and no oxide of Hf or Zr could be checked. Other temperatures are nearly unchecked, and the cold values can be much lower still, as Si₃N₄'s was at 100 K.", "at_300_k_w_per_m_k": 1.1, "along_x_y_and_z_at_300_k_w_per_m_k": [1.12, 1.05, 1.11], "by_temperature_w_per_m_k": {"100 K": 0.508, "150 K": 0.741, "200 K": 0.902, "250 K": 1.01, "300 K": 1.1, "400 K": 1.2, "500 K": 1.27, "600 K": 1.3}}, "dielectric_response": {"method": "Perturbation theory in r²SCAN+rVV10 by our DFT code, on a shifted 2×2×2 mesh, with the ions' part from the harmonic modes at Γ. One soft mode can dominate that part in a cell.", "known_error": "These weren't themselves checked against measurements. In 356 oxide cells both constants were a median 2% above those of a method in VASP, whose static constant erred by about 25% against measured oxides. That one was 1.6 to 1.8 times too high for five of nine films with much La or Zr, and only 0.4 to 0.6 of the four highest measured constants, those of Nb₂O₅, SrTa₂O₆, LaLuO₃ and a bismuth borate.", "electronic_dielectric_constant": 2.65, "static_dielectric_constant": 7.15, "mean_born_charges_e": {"B": 2.26, "Mg": 2.02, "N": -2.04, "O": -1.74, "Si": 3.1}}, "run_times": ["r²SCAN+rVV10 relaxation, perturbation theory with a field and Allen–Feldman sums in our DFT code (101 atoms): 379 s on 16 vCPUs (AMD EPYC)."]}